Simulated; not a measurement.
{"formula": "C6H14CuN4O12", "space_group": "P-1", "property": "refractive index and optical absorption", "method": {"name": "r²SCAN+rVV10 by independent particles, moved to HSE06's gap, without excitons, local fields, phonons or spin–orbit coupling", "program": "dft", "known_error": "We have no test on magnets, and in our tests on 54 other crystals with direct gaps over 1.2 eV, it missed the refractive index measured below the gap by 3% on average."}, "notes": ["The onsets share the error of HSE06's gap. In our tests on nine magnetic oxides of copper, HSE06's gap was always wider than the measured one, by 1.4 eV on average.", "Coordinates of k are in the reciprocal axes of the conventional cell.", "The remaining notes are on the crystal's structure and ground state.", "r²SCAN binds monovalent Cu in oxides too weakly against divalent Cu and the metal, by about 0.1 eV for each Cu atom in our test against measurement. So it makes Cu₂O unstable against CuO and Cu, though the real one is stable.", "Without a U, the gap in r²SCAN+rVV10 of a compound with moments on an open d shell can be several times too narrow.", "r²SCAN+rVV10 can choose the wrong magnetic order, or give one to a crystal that really has none."], "caution": "Some of these results are doubtful; see the notes after them.", "structure": {"cell": {"a": 5.203, "b": 6.568, "c": 10.096, "alpha": 74.99, "beta": 84.83, "gamma": 72.31}, "sites": [["Cu", "1a", 0, 0, 0], ["C", "2i", 0.0505, 0.6822, 0.254], ["C", "2i", 0.238, 0.167, 0.7306], ["C", "2i", 0.3805, 0.8541, 0.4329], ["O", "2i", 0.1148, 0.1904, 0.0879], ["O", "2i", 0.149, 0.5241, 0.3498], ["O", "2i", 0.1671, 0.735, 0.1397], ["O", "2i", 0.2132, 0.9981, 0.3533], ["O", "2i", 0.3027, 0.4455, 0.8886], ["O", "2i", 0.3373, 0.004, 0.8216], ["N", "2i", 0.3272, 0.7682, 0.5633], ["N", "2i", 0.3544, 0.237, 0.6089], ["H", "2i", 0.1377, 0.8283, 0.5999], ["H", "2i", 0.2123, 0.2823, 0.0194], ["H", "2i", 0.223, 0.115, 0.1709], ["H", "2i", 0.2097, 0.5982, 0.8888], ["H", "2i", 0.2335, 0.3682, 0.5418], ["H", "2i", 0.4775, 0.66, 0.6258], ["H", "2i", 0.4978, 0.4197, 0.878]], "relaxed_in": "r²SCAN+rVV10", "starting_structure": "a measured one from the Crystallography Open Database"}, "values": {"refractive_index_at_long_wavelengths": 1.59, "electronic_permittivity": 2.53, "refractive_index_at_589_nm": 1.61, "refractive_index_at_589_nm_by_polarisation": {"at 29° from b": 1.44, "at 34° from a": 1.6, "at 40° from c": 1.76}, "birefringence_at_long_wavelengths": 0.297, "birefringence_at_589_nm": 0.312, "abbe_number": 57, "onset_of_direct_absorption_at_1_per_μm_eV": 5.19, "onset_above_band_gap_eV": 0.91, "onset_of_direct_absorption_at_10_per_μm_eV": 6.6, "direct_absorption_at_589_nm_per_μm": 0, "efficiency_of_an_ideal_solar_cell_0.5_μm_thick_by_direct_absorption_percent": 0.0}, "ground_state": {"method": "r²SCAN+rVV10", "program": "dft", "energy_above_hull_meV_per_atom": 70, "magnetic_order": "ferromagnetic", "kind_of_order_is_decided_in_this_method": false}, "notes_on_the_results": {"notes": ["Every transition is moved up by 2.60 eV, which makes the least direct gap 4.29 eV, as in HSE06. That is also its band gap, to within 0.02 eV.", "The transition across r²SCAN+rVV10's least direct gap, at a point near k = (0.34, −0.36, 0.15), is forbidden or nearly so: its Kane energy 2|p|²/m is under 0.01 eV. No transition at that point up to 3.0 eV higher has a mean Kane energy of 1 eV.", "Direct absorption that is under 1 per μm, but can still matter in a thick piece, begins at the least direct gap of 4.29 eV.", "Some polarisation reaches 1 per μm at 5.17 eV, but from 5.49 to 5.80 eV none does, and only at 6.43 eV do they all. The first polarisation lies at 47° from c and the last at 43° from a, 81° apart. In between, the strongest absorption falls back to 0.36 per μm, at 5.56 eV.", "Up to 11 eV, the mean ε₂, smoothed by 0.1 eV, has peaks of 1.5 at 6.7 eV, 1.5 at 7.6 eV, 2.1 at 9.5 eV and 2.6 at 10.2 eV.", "The shift exceeds the gap that it corrects, so the strength of the absorption near the edge is uncertain. Where that absorption is strong, the index is uncertain too, even at long wavelengths. In a magnet one shift for all transitions is crude, and those within an ion's own shell, which colour many such crystals, are missing. Local fields, which are strong in a molecule or a molecular ion, would lower the index most along its bonds, and can halve the birefringence, though they hardly changed a carbonate's.", "A weaker band lies below the main absorption, and the onset at 1 per μm may be either's.", "The remaining notes are on the crystal's structure and ground state.", "Its volume ends 5% smaller than in the measured structure from which it began. The calculation leaves out thermal and zero-point expansion.", "The magnetic order is undecided, since the lowest states are too close to rank with confidence."]}, "run_times": {"this_property": ["HSE06 single point with band energies (37 atoms, 24 k-points, bands at 8 k-points, spin-polarised): 39 s on 16 vCPUs (AMD EPYC).", "r²SCAN+rVV10 single point with independent-particle optics (37 atoms, 168 k-points, 158 bands, k·p interpolation between the k-points, spin-polarised): 1.8 min on 16 vCPUs (Intel Xeon).", "r²SCAN+rVV10 single point with independent-particle optics (37 atoms, 168 k-points, 1 k-point for the optics, 47 empty bands, spin-polarised): 1.7 min on 16 vCPUs (Intel Xeon).", "Together these used 66 vCPU-minutes."]}}